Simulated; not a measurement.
{"formula": "Eu3Pd2Sn2", "space_group": "Pbcm", "property": "Bader charges", "method": {"name": "r²SCAN, with Bader's analysis of the density", "program": "our DFT code", "known_error": "In our tests on over 100 crystals, our DFT code's and VASP's mean charges of an element differed by 0.01 e in the median, and by about 0.3 e at most, in perchlorates, where our DFT code's match a calculation with all the electrons."}, "notes": ["Sites are numbered by element in the order of the structure's list, and are given only where an element's atoms differ by 0.05 e or more.", "A Bader charge is not an oxidation state: in a salt it's usually smaller, and in an alloy it also counts how the atoms share the space.", "Our own script averages the atoms' charges, and gives any maximum of the density on a bond between two like atoms of a non-metal or metalloid to those atoms.", "Electrons between the atoms, as in an electride, count as an atom's unless the density has a maximum there.", "The values leave out spin–orbit coupling.", "The remaining notes are on the crystal's structure and ground state.", "r²SCAN puts Eu's filled 4f levels too high, which narrows the gap of a compound of divalent Eu or closes it, and its volume can be 5% too small.", "r²SCAN can choose the wrong magnetic order in a metal."], "caution": "The crystal's structure or ground state is in some doubt; see the notes after the results.", "structure": {"cell": {"a": 5.981, "b": 8.719, "c": 14.076}, "sites": [["Eu", "4d", 0.1494, 0.2472, 0.25], ["Eu", "8e", 0.3502, 0.6053, 0.0981], ["Pd", "8e", 0.1169, 0.5353, 0.5887], ["Sn", "4c", 0.1533, 0.25, 0], ["Sn", "4d", 0.3471, 0.8979, 0.25]], "relaxed_in": "r²SCAN", "starting_structure": "a calculated one from the Materials Project"}, "values": {"mean_charges_e": {"Eu": 1.24, "Pd": -1.03, "Sn": -0.84}, "charges_of_unlike_sites_e": {"Sn1": -0.55, "Sn2": -1.12}, "mean_basin_volumes_Å3": {"Eu": 22.2, "Pd": 25.4, "Sn": 33.0}}, "ground_state": {"method": "r²SCAN", "program": "our DFT code", "energy_above_hull_meV_per_atom": 0, "magnetic_order": "antiferromagnetic", "kind_of_order_is_decided_in_this_method": false}, "notes_on_the_results": {"notes": ["The remaining notes are on the crystal's structure and ground state.", "The magnetic order is undecided, since the lowest states are too close to rank with confidence.", "Spin–orbit coupling takes the ground state's density of states at the Fermi level from 0.76 to 1.18 per eV per atom. So large a change may come from a sharp peak, and is then unreliable."]}, "run_times": {"this_property": ["Our DFT code, r²SCAN single point with Bader charges (56 atoms, 72 k-points, spin-polarised): 68 min on 16 vCPUs (Intel Xeon)."]}}